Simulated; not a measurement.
{"material": "amorphous SiO₂/largely crystalline HfO₂ with an oxide layer of 75% Be and 25% Ce", "family": "dipole layers between amorphous silica and largely crystalline hafnia", "design": {"dopant": "Be", "codopant": "Ce", "share": 25}, "added_cations_1e14_per_cm2": {"Be": 5.44, "Ce": 1.81}, "method": "Learned potentials made this structure. NEP89 quenched the two films, and PET-MAD relaxed them, and then, with every mass set to 25 u, melted the middle of the stack at 5000 K, held it at 3200 K for 4.5 ps, cooled it to 1400 K in 9 ps and then to 100 K, and relaxed it. r²SCAN at 500 eV (PAW, Γ point, dipole correction) then relaxed it for up to 12 steps, towards 0.12 eV/Å. Atoms tagged 0 stayed where the potentials put them, and those tagged 2 moved as one body. The undoped stacks' and crystalline oxides' values were calculated beforehand in the DFT code, with the same PAW files. A threshold shift is the vacuum step of a blank, which is the same stack with a layer of HfO₂, less this stack's.", "check_against_measurements": "This method missed its check: for six elements, differences between mean shifts were 0.32 V off, where 0.25 was allowed and predicting no change gives 0.44. That supports a large change's direction, and not its size. The other quantities are unchecked. No measured shift was compared for Be. No measured shift was compared for Ce.", "limits": "There is no silicon channel, gate metal or fixed charge, and the layer was put at the interface by hand. The potentials have no explicit long-range electrostatics. PET-MAD's energies favour large dipoles more than r²SCAN's do, so it probably exaggerates differences between layers. The slab's free faces can set its gap. The melt's height is fixed by an assumed volume for each oxide, which the added thickness mostly repeats.", "note": "This is one small glass. Its step scatters from glass to glass by 0.6 to 1.2 V, depending on the layer, so only the mean of many is a prediction. A state's shares are as the DFT code divides it among the atoms, and another division would give other shares.", "zero_of_the_shifts": "The blank only adds HfO₂ to HfO₂, which should shift nothing, yet its vacuum step lies 0.26 ± 0.05 V from that of the stack with no layer, for an unknown cause. So the zero of these shifts is unsure by about that much, and those from the blank were mostly more negative than the measured ones. This layer's mean shift is negative from the blank and positive from the stack with no layer, so the calculation doesn't show which way it moves a threshold.", "threshold_shift_of_all_cells_V": {"mean": -0.1, "standard_error": 0.067, "cells": 124, "mean_from_the_stack_with_no_layer": 0.153}, "r2SCAN": {"vacuum_step_hafnia_less_silica_eV": -2.269, "slab_gap_eV": 1.227, "highest_filled_state_shares": {"O": 0.95, "Si": 0.02, "Hf": 0.01, "Be": 0.02, "Ce": 0.0}, "lowest_empty_state_shares": {"O": 0.05, "Si": 0.0, "Hf": 0.0, "Be": 0.0, "Ce": 0.95}, "threshold_shift_V": 0.677, "largest_force_left_eV_per_angstrom": 0.054, "dopants": {"Be": {"effective_coordination_number": 3.13, "oxygen_bond_angstrom": 1.563, "share_of_its_oxygens_on_Si": 0.63, "share_of_its_oxygens_on_Hf": 0.53}, "Ce": {"effective_coordination_number": 5.6, "oxygen_bond_angstrom": 2.272, "share_of_its_oxygens_on_Si": 0.38, "share_of_its_oxygens_on_Hf": 0.77}}, "Si_O_Si_bridges": 40, "oxygens_on_one_Si": 16, "O_O_bonds": 0}, "structure_from_the_learned_potentials": {"cell_angstrom": [10.5, 10.5, 28.0], "elements": "O O O Si O O Si O O Si Si Si O O Si Si O Si O Si O Si Si Si O O Si O Si O O O Si Si O O Si O O Si O O Si O O O O O O O O O O Si O Si Si O O Si O O O O O O O O Si O O O O O O O Hf Hf Hf Hf Hf Hf O Hf O Hf O O O O Hf O Hf O O O Hf O O Hf O O O O O O Hf Hf O O O O Hf Hf O O O O O O O O O O Hf O O O O O Hf Hf Hf Hf O Hf O Hf O O O O O Hf O Be O Be Ce Ce O O Be Be O O O O O Be Be O", "tags": "100100001000001110111101111100100010100001000010111100110001100001110101211222212111111212221122221122111111212121212111212221212211222212121221111111111111111111", "positions_angstrom": [[1.13, 10.022, 15.43], [1.394, 6.51, 7.55], [8.62, 4.161, 5.293], [0.715, 7.23, 11.335], [8.257, 10.079, 8.833], [5.277, 7.773, 5.765], [3.845, 8.242, 6.333], [9.301, 0.424, 6.731], [5.013, 8.431, 10.193], [4.896, 7.31, 9.043], [1.675, 0.043, 8.918], [8.517, 4.153, 8.421], [9.757, 8.275, 7.464], [2.667, 0.768, 7.881], [8.091, 9.615, 10.365], [6.041, 1.218, 11.3], [6.195, 1.946, 12.7], [6.628, 7.547, 6.619], [4.334, 6.025, 9.872], [3.179, 1.334, 10.936], [3.8, 2.314, 9.824], [9.514, 9.443, 12.734], [4.367, 3.67, 6.336], [4.218, 7.86, 13.698], [9.207, 10.274, 11.358], [8.53, 3.776, 12.389], [7.628, 4.64, 11.359], [0.281, 8.521, 12.286], [2.022, 5.938, 6.168], [6.277, 7.185, 8.185], [7.97, 8.039, 10.498], [3.202, 4.806, 6.201], [3.911, 0.792, 6.871], [8.727, 9.536, 7.382], [6.335, 2.098, 9.948], [3.847, 7.892, 7.937], [1.61, 8.453, 15.383], [3.892, 2.138, 5.913], [4.679, 3.568, 7.925], [0.535, 7.675, 8.271], [0.061, 2.708, 6.462], [6.073, 4.293, 11.488], [7.195, 4.681, 5.963], [7.486, 8.92, 6.551], [1.434, 8.998, 8.515], [0.747, 5.16, 5.451], [8.219, 8.419, 13.017], [3.81, 9.864, 6.09], [0.12, 7.228, 9.797], [6.728, 10.258, 11.08], [5.113, 9.001, 12.936], [2.467, 2.15, 12.115], [7.202, 4.192, 7.501], [10.064, 4.243, 6.112], [7.701, 6.03, 12.314], [3.514, 6.142, 11.287], [5.148, 2.332, 8.853], [7.341, 6.294, 5.902], [0.371, 0.977, 8.717], [2.833, 3.6, 12.766], [2.173, 0.191, 10.431], [2.702, 7.331, 5.578], [9.688, 4.899, 7.564], [8.979, 2.593, 8.537], [5.714, 4.137, 5.485], [2.916, 4.666, 11.558], [4.275, 3.438, 13.476], [8.218, 4.787, 9.863], [9.943, 1.676, 7.586], [4.247, 6.577, 12.691], [5.21, 1.019, 7.867], [4.53, 0.499, 11.372], [10.218, 0.802, 22.707], [8.642, 1.536, 17.235], [2.414, 8.546, 16.818], [1.469, 3.195, 20.691], [3.221, 4.612, 21.172], [1.469, 1.95, 22.279], [8.474, 7.194, 22.282], [5.393, 2.046, 14.743], [6.721, 4.613, 21.172], [6.919, 5.736, 17.122], [3.573, 7.079, 18.644], [8.422, 8.462, 18.502], [0.94, 1.467, 17.447], [10.029, 0.759, 15.816], [6.669, 1.946, 18.911], [8.48, 8.444, 20.7], [6.858, 4.499, 18.97], [1.47, 5.723, 20.892], [10.222, 9.858, 21.185], [1.472, 8.444, 20.699], [1.521, 3.209, 18.336], [1.122, 4.14, 16.582], [10.225, 8.491, 22.662], [3.22, 8.493, 22.655], [8.47, 1.947, 22.277], [3.218, 3.245, 22.647], [3.131, 9.649, 19.08], [6.772, 0.603, 17.347], [10.219, 3.243, 22.652], [4.969, 0.474, 20.888], [10.303, 9.132, 18.879], [7.538, 6.456, 15.299], [6.777, 9.726, 19.068], [10.464, 2.312, 14.931], [5.042, 3.226, 18.479], [8.135, 4.875, 14.047], [4.972, 5.727, 20.884], [1.656, 4.095, 13.774], [6.718, 3.244, 22.643], [3.192, 4.47, 19.019], [3.218, 9.861, 21.181], [10.279, 5.767, 16.659], [3.225, 6.05, 22.7], [8.095, 9.465, 16.771], [8.472, 0.471, 20.893], [10.201, 3.926, 18.998], [0.252, 5.95, 12.172], [0.944, 6.349, 18.141], [3.22, 0.804, 22.703], [8.804, 6.679, 17.774], [1.468, 0.472, 20.894], [4.967, 3.2, 20.689], [6.72, 9.862, 21.181], [5.691, 2.365, 16.715], [6.722, 6.05, 22.7], [4.971, 5.018, 17.345], [8.476, 3.195, 20.691], [8.473, 5.724, 20.888], [8.386, 3.14, 18.493], [4.91, 8.599, 18.604], [4.968, 1.95, 22.273], [4.973, 7.197, 22.279], [10.221, 6.048, 22.704], [10.222, 4.61, 21.177], [3.614, 1.299, 15.19], [1.472, 7.195, 22.283], [0.452, 7.343, 15.541], [6.723, 8.492, 22.652], [8.456, 4.363, 16.818], [4.971, 8.449, 20.696], [6.718, 0.804, 22.701], [1.65, 8.056, 18.651], [6.529, 3.801, 14.377], [0.536, 5.13, 13.367], [5.022, 9.978, 17.152], [5.193, 9.332, 11.372], [2.89, 0.422, 16.892], [6.929, 8.795, 14.805], [9.404, 10.265, 14.112], [3.352, 2.106, 18.267], [0.702, 3.632, 15.058], [7.895, 7.448, 11.856], [6.585, 0.453, 15.177], [6.442, 7.384, 18.121], [2.326, 7.24, 11.13], [10.085, 4.94, 14.643], [2.684, 8.199, 14.18], [5.742, 3.614, 12.802], [3.829, 5.651, 18.215], [5.114, 7.697, 15.056]]}, "structure_after_r2SCAN": {"cell_angstrom": [10.5, 10.5, 28.0], "elements": "O O O Si O O Si O O Si Si Si O O Si Si O Si O Si O Si Si Si O O Si O Si O O O Si Si O O Si O O Si O O Si O O O O O O O O O O Si O Si Si O O Si O O O O O O O O Si O O O O O O O Hf Hf Hf Hf Hf Hf O Hf O Hf O O O O Hf O Hf O O O Hf O O Hf O O O O O O Hf Hf O O O O Hf Hf O O O O O O O O O O Hf O O O O O Hf Hf Hf Hf O Hf O Hf O O O O O Hf O Be O Be Ce Ce O O Be Be O O O O O Be Be O", "tags": "100100001000001110111101111100100010100001000010111100110001100001110101211222212111111212221122221122111111212121212111212221212211222212121221111111111111111111", "positions_angstrom": [[1.59, 9.827, 15.311], [1.394, 6.51, 7.55], [8.62, 4.161, 5.293], [0.911, 7.101, 11.276], [8.257, 10.079, 8.833], [5.277, 7.773, 5.765], [3.845, 8.242, 6.333], [9.301, 0.424, 6.731], [5.015, 8.389, 10.218], [4.896, 7.31, 9.043], [1.675, 0.043, 8.918], [8.517, 4.153, 8.421], [9.757, 8.275, 7.464], [2.667, 0.768, 7.881], [8.209, 9.529, 10.335], [6.182, 1.153, 11.211], [6.505, 1.857, 12.594], [6.628, 7.547, 6.619], [4.482, 5.923, 9.764], [3.29, 1.228, 10.959], [3.845, 2.252, 9.856], [9.819, 9.362, 12.618], [4.367, 3.67, 6.336], [4.566, 7.636, 13.577], [9.406, 10.149, 11.25], [8.779, 3.69, 12.256], [7.804, 4.609, 11.336], [0.576, 8.435, 12.191], [2.022, 5.938, 6.168], [6.277, 7.185, 8.185], [8.054, 7.959, 10.48], [3.202, 4.806, 6.201], [3.911, 0.792, 6.871], [8.727, 9.536, 7.382], [6.383, 2.08, 9.892], [3.847, 7.892, 7.937], [2.031, 8.26, 15.26], [3.892, 2.138, 5.913], [4.679, 3.568, 7.925], [0.535, 7.675, 8.271], [0.061, 2.708, 6.462], [6.263, 4.252, 11.497], [7.195, 4.681, 5.963], [7.486, 8.92, 6.551], [1.434, 8.998, 8.515], [0.747, 5.16, 5.451], [8.542, 8.34, 12.976], [3.81, 9.864, 6.09], [0.207, 7.163, 9.798], [6.864, 10.189, 11.043], [5.449, 8.83, 12.901], [2.678, 2.019, 12.21], [7.202, 4.192, 7.501], [10.064, 4.243, 6.112], [7.953, 5.955, 12.328], [3.726, 5.964, 11.196], [5.148, 2.332, 8.853], [7.341, 6.294, 5.902], [0.371, 0.977, 8.717], [3.176, 3.474, 12.738], [2.233, 0.152, 10.425], [2.702, 7.331, 5.578], [9.688, 4.899, 7.564], [8.979, 2.593, 8.537], [5.714, 4.137, 5.485], [3.212, 4.465, 11.473], [4.601, 3.296, 13.471], [8.302, 4.85, 9.836], [9.943, 1.676, 7.586], [4.544, 6.396, 12.544], [5.21, 1.019, 7.867], [4.676, 0.43, 11.375], [10.799, 0.577, 22.52], [9.163, 1.347, 17.05], [2.919, 8.339, 16.646], [2.049, 2.97, 20.504], [3.802, 4.387, 20.986], [2.049, 1.725, 22.092], [9.055, 6.969, 22.095], [5.86, 1.843, 14.607], [7.301, 4.388, 20.985], [7.419, 5.512, 16.972], [4.131, 6.862, 18.466], [8.98, 8.257, 18.312], [1.481, 1.282, 17.283], [10.543, 0.625, 15.627], [7.224, 1.737, 18.744], [9.061, 8.219, 20.513], [7.401, 4.285, 18.804], [2.051, 5.498, 20.705], [10.802, 9.634, 20.998], [2.053, 8.219, 20.512], [2.071, 2.996, 18.174], [1.657, 3.953, 16.447], [10.805, 8.266, 22.475], [3.801, 8.268, 22.468], [9.05, 1.722, 22.09], [3.799, 3.02, 22.461], [3.705, 9.442, 18.885], [7.313, 0.403, 17.182], [10.8, 3.018, 22.466], [5.55, 0.249, 20.702], [10.864, 8.922, 18.686], [7.972, 6.312, 15.181], [7.334, 9.519, 18.89], [11.013, 2.177, 14.768], [5.572, 3.007, 18.316], [8.548, 4.706, 13.957], [5.552, 5.502, 20.697], [2.081, 4.114, 13.74], [7.298, 3.019, 22.456], [3.744, 4.258, 18.845], [3.799, 9.636, 20.994], [10.784, 5.544, 16.58], [3.806, 5.825, 22.514], [8.622, 9.261, 16.601], [9.053, 0.246, 20.706], [10.747, 3.739, 18.808], [0.445, 5.848, 12.158], [1.496, 6.126, 18.021], [3.8, 0.579, 22.517], [9.314, 6.428, 17.688], [2.048, 0.247, 20.707], [5.548, 2.976, 20.502], [7.3, 9.637, 20.994], [6.165, 2.119, 16.581], [7.302, 5.826, 22.513], [5.497, 4.797, 17.182], [9.056, 2.97, 20.504], [9.053, 5.499, 20.702], [8.929, 2.936, 18.318], [5.465, 8.38, 18.423], [5.549, 1.725, 22.086], [5.554, 6.972, 22.092], [10.801, 5.824, 22.518], [10.802, 4.385, 20.99], [4.13, 0.988, 15.001], [2.052, 6.97, 22.096], [0.878, 7.162, 15.478], [7.303, 8.268, 22.466], [8.947, 4.14, 16.639], [5.552, 8.224, 20.51], [7.298, 0.579, 22.514], [2.202, 7.831, 18.478], [6.906, 3.677, 14.32], [0.908, 5.066, 13.322], [5.599, 9.698, 16.917], [5.387, 9.263, 11.362], [3.415, 0.196, 16.738], [7.238, 8.557, 14.779], [9.856, 10.228, 13.953], [3.89, 1.879, 18.12], [1.184, 3.515, 14.949], [8.122, 7.365, 11.837], [7.084, 0.272, 15.013], [6.983, 7.221, 17.852], [2.508, 7.025, 11.056], [10.489, 4.773, 14.581], [3.032, 7.975, 14.022], [6.024, 3.558, 12.809], [4.354, 5.434, 18.027], [5.454, 7.385, 14.925]]}, "run_times": ["melt and quench of 2 cells with the learned potential PET-MAD, 64 runs (162 atoms): 1,854 to 4,591 s each on 4 vCPUs (AMD EPYC, Intel Xeon).", "r²SCAN relaxation, 128 runs (162 atoms): 320 to 6,192 s each on 16 vCPUs (AMD EPYC, Intel Xeon).", "HSE06 single point, 4 runs (162 atoms): 455 to 1,738 s each on 16 vCPUs (AMD EPYC, Intel Xeon)."]}